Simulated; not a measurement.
{"formula": "CuO", "space_group": "P4_2/mmc", "property": "the electronic and static permittivities, Born charges and optical vibrations at Γ", "method": {"name": "the dielectric response, starting from the crystal as relaxed in r²SCAN+rVV10", "program": "our DFT code", "run_in": "r²SCAN+rVV10, with HSE06's ε∞", "as_run": ["Our DFT code calculated the vibrations at Γ and the Born charges in r²SCAN+rVV10, from the forces and the Berry phases with atoms moved, for the relaxed crystal, in its magnetic order and averaged over that order's domains. Perturbation theory here doesn't take that functional with spin, so the electronic permittivity is HSE06's, on the same structure. In our tests HSE06's electronic permittivity was 5% below the measured one in MnO, and 7 to 25% below PBEsol+U's in four oxides."], "by_quantity": ["birefringence: HSE06, on the structure from r²SCAN+rVV10, of the electrons alone, at long wavelengths; in size", "electronic permittivity: HSE06, on the structure from r²SCAN+rVV10", "refractive index: HSE06, on the structure from r²SCAN+rVV10, of the electrons alone, at long wavelengths"], "in_general": "Perturbation theory gives the electronic permittivity and, except in most magnets, the Born charges. Where it can't take the ground state's functional, another stands in. Harmonic vibrations give the ions' part. Against measurements, r²SCAN's electronic permittivity was typically 5% off (HSE06's 2%), at worst 31% high or 66% low, and the top frequency 3%. Across 120 crystals, r²SCAN's static permittivity was typically 4% off below 20, and 21% above. Our DFT code gives the electrons' response and force constants. A repeat uses VASP. Our own scripts take slopes where runs give only forces or Berry phases, impose symmetry and sum rules, find the modes, and apply Gonze and Lee's formulas."}, "notes": ["Our DFT code calculated the vibrations at Γ and the Born charges in r²SCAN+rVV10, from the forces and the Berry phases with atoms moved, for the relaxed crystal, in its magnetic order and averaged over that order's domains. Perturbation theory here doesn't take that functional with spin, so the electronic permittivity is HSE06's, on the same structure. In our tests HSE06's electronic permittivity was 5% below the measured one in MnO, and 7 to 25% below PBEsol+U's in four oxides."], "values": {"electronic_permittivity": "5.18 (in HSE06, on the structure from r²SCAN+rVV10)", "static_permittivity": 7.4, "refractive_index": "2.277 (in HSE06, on the structure from r²SCAN+rVV10)", "birefringence": "0.184 (in HSE06, on the structure from r²SCAN+rVV10)", "lowest_optical_vibration_at_Γ_in_cm⁻¹": "176 (in r²SCAN+rVV10)", "highest_vibration_at_Γ_without_the_longitudinal_shift_in_cm⁻¹": "622 (in r²SCAN+rVV10)", "highest_vibration_at_Γ_with_the_longitudinal_shift_in_cm⁻¹": 655}, "structure": {"cell": {"a": 2.88, "c": 5.137}, "sites": [["Cu", "2c", 0, 0.5, 0], ["O", "2e", 0, 0, 0.25]], "relaxed_in": "r²SCAN+rVV10", "starting_structure": "a measured one from the Crystallography Open Database"}, "notes_on_the_results": {"notes": ["Electronic permittivity ε∞, with the ions held: 4.90 in the plane of a and b and 5.75 along c, with a mean of 5.18. Well below the gap and above the vibrations, the mean gives a refractive index of 2.277, and the birefringence is 0.184, with the higher index for a field along c.", "Born charges in e, as means over directions: Cu +1.80 (principal values +0.68, +2.07 and +2.64), O −1.80 (principal values −2.07, −1.66 and −1.66).", "Static permittivity, with the ions free and the cell held: 6.95 in the plane of a and b and 8.37 along c, with a mean of 7.42. Of the 2.24 that the ions add to the mean, 1.36 comes from the vibration at 510 cm⁻¹ (kinetic energy 75% O and 25% Cu) and 0.87 from that at 543 cm⁻¹ (80% O and 20% Cu). The polar vibrations' mean frequency, weighted by what each adds and taken over inverse squares, is 523 cm⁻¹.", "Optical vibrations at Γ, without the longitudinal shift, in cm⁻¹: 176* (×2), 319, 324 (×2), 510* (×2), 543*, 622. Those marked * are infrared-active. The lowest one's kinetic energy is 95% Cu, and the highest one's 100% O. With the field that a long polar wave brings, the highest frequency in any direction is 655 cm⁻¹, and that vibration's kinetic energy is 80% O and 20% Cu.", "For comparison, the crystal was relaxed again and calculated wholly in PBEsol, with a U of 7 eV on Cu, without dispersion forces. Its volume there is 2.0% larger. That gives a mean electronic permittivity of 8.52 and a static one of 10.7, with the lowest vibration at 165 cm⁻¹."]}, "run_times": {"this_calculation": ["Our DFT code, r²SCAN+rVV10 finite-difference Γ-point phonons with their ground state (8 atoms, 243 k-points, spin-polarised): 18 min on 16 vCPUs (AMD EPYC).", "Our DFT code, r²SCAN+rVV10 single point with Berry-phase polarisation, 13 runs (8 atoms, 9×9×9 k-mesh, spin-polarised): 34 s to 4.7 min each on 16 vCPUs, summing to 28 min.", "Our DFT code, HSE06 single point (8 atoms, 108 k-points, spin-polarised): 14 s on 16 vCPUs (AMD EPYC).", "Our DFT code, HSE06 DFPT permittivity and Born charges with their ground state (8 atoms, 108 k-points, spin-polarised): 21 min on 16 vCPUs (Intel Xeon).", "Our DFT code, PBEsol+U single point, 5 runs (8 atoms, spin-polarised): from 6 s (108 k-points) to 21 s (480 k-points) on 4 vCPUs (AMD EPYC), summing to 48 s.", "Our DFT code, PBEsol+U search for the lowest filling of the orbitals, 2 runs (8 atoms, 32 k-points, spin-polarised, light settings): 4 to 5 s each on 4 vCPUs (AMD EPYC).", "Our DFT code, PBEsol+U relaxation, 2 runs (8 atoms, spin-polarised): 6 s (200 k-points, 6 steps) and 9 s (480 k-points, 2 steps) on 16 vCPUs (AMD EPYC).", "Our DFT code, PBEsol+U single point with band energies (8 atoms, 480 k-points, bands at 352 k-points, spin-polarised): 10 s on 16 vCPUs (AMD EPYC).", "Our DFT code, PBEsol+U single point with band energies (8 atoms, 480 k-points, bands at 34 k-points, spin-polarised): 22 s on 4 vCPUs (AMD EPYC).", "Our DFT code, PBEsol+U DFPT Γ-point phonons, permittivity and Born charges with their ground state (8 atoms, 243 k-points, 400-point k-mesh for the field's response in a reduced basis, spin-polarised): 3.3 min on 16 vCPUs (AMD EPYC).", "Together these used 19 vCPU-hours."]}}